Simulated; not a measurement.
{"formula": "BaCeInBr6", "space_group": "P-31c", "property": "electric field gradients and quadrupole couplings", "method": {"name": "r²SCAN+U (U = 1 eV on Ce)", "program": "dft", "known_error": "In our tests on 74 crystals, none a known magnet or with a U, 83 quadrupole couplings lay typically 10% from the measured ones, but small ones can be far off, and in four salts with nearly degenerate d orbitals Fe's Mössbauer splittings were mostly 1.6 to 3 times too large."}, "notes": ["The gradients are for atoms at rest. Vzz is the tensor's principal value of largest size. A coupling is the size of eQVzz/h, for the isotope's tabulated quadrupole moment Q (Stone, IAEA, INDC(NDS)-0833, 2021).", "Spin–orbit coupling is left out, which can move the gradients at and beside Ce and In. In our tests it moved some heavy elements' by next to nothing, and Bi's in Bi₂Se₃ by over half.", "The gradients are those of the magnetic state, whose order, uneven filling of the orbitals or slight distortion can give a site a gradient or an asymmetry that the structure's symmetry forbids. Where it makes a site's atoms differ, the largest is given. An NQR line leaves out the hyperfine field of that order, which would split it.", "The remaining notes are on the crystal's structure and ground state.", "In our tests on UO₂, CeO₂ and CeF₃, the gap in r²SCAN+U was about 1 to 3 eV too narrow (against the measured gaps in Chen and Kaltsoyannis, J. Phys. Chem. C 126, 11426, 2022; Lukens et al., Chemical Science, 2023; and Itoh et al., Journal of Luminescence, 2009).", "r²SCAN+U can choose the wrong magnetic order, or give one to a crystal that really has none."], "caution": "The crystal's structure or ground state is in some doubt; see the notes after the results.", "values": {"sites": {"Ba": {"Vzz_1e21_V_per_m2": 4.66, "asymmetry": 0.0, "isotope": "137Ba", "quadrupole_coupling_size_MHz": 26.6, "highest_NQR_line_MHz": 13.3}, "Ce": {"Vzz_1e21_V_per_m2": null}, "In": {"Vzz_1e21_V_per_m2": 1.22, "asymmetry": 0.0, "isotope": "115In", "quadrupole_coupling_size_MHz": 22.8, "highest_NQR_line_MHz": 3.8}, "Br": {"Vzz_1e21_V_per_m2": -7.89, "asymmetry": 0.8, "Vzz_axis": "at 82° to its shortest bond (to Ce)", "isotope": "79Br", "quadrupole_coupling_size_MHz": 58.9, "highest_NQR_line_MHz": 32.4}}}, "structure": {"cell": {"a": 8.066, "c": 13.267}, "sites": [["Ba", "2c", "1/3", "2/3", 0.25], ["Ce", "2d", "2/3", "1/3", 0.25], ["In", "2b", 0, 0, 0], ["Br", "12i", 0.0285, 0.3704, 0.6263]], "relaxed_in": "r²SCAN+U (U = 1 eV on Ce)", "starting_structure": "a calculated one from the Alexandria database"}, "ground_state": {"method": "r²SCAN+U", "program": "dft", "energy_above_hull_meV_per_atom": 63, "magnetic_order": "ferromagnetic", "kind_of_order_is_decided_in_this_method": false}, "notes_on_the_results": {"notes": ["In 10²¹ V/m², Vzz comes out as +1.87 (asymmetry 0.00) at Ce. That isn't given as a value, since the f shell may be partly filled, and this calculation can't be relied on for which of its orbitals are filled.", "By Löwdin's projections, Br's p orbital along the axis of Vzz holds 1.87 electrons, and the two across it 1.78 each on average. These counts move charge from anions to cations, so they compare only between sites with like neighbours, and to about 0.03 electron. In our tests an imbalance of under 0.2 electron followed the gradient poorly.", "The remaining notes are on the crystal's structure and ground state.", "The magnetic order is undecided, since the lowest states are too close to rank with confidence. The spins lie 8.1 Å or more apart and hardly couple, so they would be paramagnetic at all but the lowest temperatures.", "The electrons with a U may settle in several states, and this is the lowest that a search found in this cell."]}, "run_times": {"this_property": ["r²SCAN+U single point with electric field gradients (18 atoms, 75 k-points, spin-polarised): 33 s on 16 vCPUs (Intel Xeon).", "r²SCAN+U single point (18 atoms, 75 k-points, spin-polarised): 59 s on 16 vCPUs (Intel Xeon).", "Together these used 25 vCPU-minutes."]}}